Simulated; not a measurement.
{"formula": "Ni6Be5B", "space_group": "Cmmm", "property": "electric field gradients and quadrupole couplings", "method": {"name": "r²SCAN", "program": "our DFT code", "known_error": "In our tests on 74 crystals, none a known magnet or with a U, 83 quadrupole couplings lay typically 10% from the measured ones, but small ones can be far off, and in four salts with nearly degenerate d orbitals Fe's Mössbauer splittings were mostly 1.6 to 3 times too large."}, "notes": ["The gradients are for atoms at rest. Vzz is the tensor's principal value of largest size. A coupling is the size of eQVzz/h, for the isotope's tabulated quadrupole moment Q (Stone, IAEA, INDC(NDS)-0833, 2021). A site's number counts its element's sites in the structure's order.", "The gradients are those of the magnetic state, whose order, uneven filling of the orbitals or slight distortion can give a site a gradient or an asymmetry that the structure's symmetry forbids. Where it makes a site's atoms differ, the largest is given. An NQR line leaves out the hyperfine field of that order, which would split it."], "caution": "Some of these results are doubtful; see the notes after them.", "values": {"sites": {"Ni1": {"Vzz_1e21_V_per_m2": -0.79, "asymmetry": 0.22, "isotope": "61Ni", "quadrupole_coupling_size_MHz": 3.1, "highest_NQR_line_MHz": 1.56}, "Ni2": {"Vzz_1e21_V_per_m2": 0.73, "asymmetry": 0.56, "isotope": "61Ni", "quadrupole_coupling_size_MHz": 2.85, "highest_NQR_line_MHz": 1.5}, "Be1": {"Vzz_1e21_V_per_m2": 0.15, "asymmetry": 0.53, "isotope": "9Be", "quadrupole_coupling_size_MHz": 0.191, "highest_NQR_line_MHz": 0.1}, "Be2": {"Vzz_1e21_V_per_m2": 0.02}, "Be3": {"Vzz_1e21_V_per_m2": -0.06, "asymmetry": 0.53, "isotope": "9Be", "quadrupole_coupling_size_MHz": 0.077, "highest_NQR_line_MHz": 0.04}, "B": {"Vzz_1e21_V_per_m2": -0.09, "asymmetry": 0.31, "Vzz_axis": "along b", "isotope": "11B", "quadrupole_coupling_size_MHz": 0.09, "highest_NQR_line_MHz": 0.046}}}, "structure": {"cell": {"a": 3.639, "b": 10.914, "c": 5.139}, "sites": [["Ni", "4k", 0, 0, 0.2597], ["Ni", "8n", 0, 0.3386, 0.2549], ["Be", "2b", 0.5, 0, 0], ["Be", "4i", 0, 0.169, 0], ["Be", "4j", 0, 0.1717, 0.5], ["B", "2c", 0.5, 0, 0.5]], "relaxed_in": "r²SCAN", "starting_structure": "a calculated one from the Alexandria database"}, "ground_state": {"method": "r²SCAN", "program": "our DFT code", "energy_above_hull_meV_per_atom": 35, "magnetic_order": "ferromagnetic", "kind_of_order_is_decided_in_this_method": false}, "notes_on_the_results": {"notes": ["By Löwdin's projections, B's p orbital along the axis of Vzz holds 0.89 electrons, and the two across it 0.88 each on average. These counts move charge from anions to cations, so they compare only between sites with like neighbours, and to about 0.03 electron. In our tests an imbalance of under 0.2 electron followed the gradient poorly.", "The gradient at Ni1 and Ni2 is less sure than the known error says. In our repeats of gradients over 0.3 × 10²¹ V/m² that passed our other checks, our DFT code's and VASP's sizes differed by over a quarter at 17 of 48 sites of Ni and 12 of 44 of Ir, against 4% of all others.", "At Ni1, Ni2, Be1, Be2 and Be3, a coarser mesh of k-points may change the gradient by up to a quarter, or by 0.04 × 10²¹ V/m² where it is small.", "At Be2 the asymmetry comes out as 0.46, and 9Be's coupling and highest NQR line as 0.027 and 0.014 MHz. Only Vzz is given as a value, and it shows only that the gradient is near zero, since in a metal so small a one may be mostly the k-mesh's noise.", "The remaining notes are on the crystal's structure and ground state.", "The magnetic order is undecided, since the lowest states are too close to rank with confidence. DFT often gives a metal weak moments that the real one lacks, so this one's may not be real."]}, "run_times": {"this_property": ["Our DFT code, r²SCAN single point with electric field gradients, 2 runs (12 atoms, spin-polarised): 41 s (1,980 k-points) and 66 s (900 k-points) on 16 vCPUs.", "Our DFT code, r²SCAN single point (12 atoms, 900 k-points, spin-polarised): 29 s on 16 vCPUs (AMD EPYC).", "Together these used 36 vCPU-minutes."]}}